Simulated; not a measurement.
{"formula": "RbNaCdSe2", "space_group": "P3m1", "property": "electric field gradients and quadrupole couplings", "method": {"name": "r²SCAN+rVV10", "program": "dft", "known_error": "In our tests on 74 crystals, 83 quadrupole couplings of various elements lay typically 10% from the measured ones, and within 25% four times in five, though small ones can be far off."}, "notes": ["The gradients are for atoms at rest. Vzz is the tensor's principal value of largest size. A coupling is the size of eQVzz/h, for the isotope's tabulated quadrupole moment Q (Stone, IAEA, INDC(NDS)-0833, 2021). A site's number counts its element's sites in the structure's order.", "The remaining notes are on the crystal's structure and ground state.", "The gap in r²SCAN+rVV10 is typically 20 to 30% too narrow, by our tests."], "values": {"sites": {"Rb": {"Vzz_1e21_V_per_m2": -2.63, "asymmetry": 0.0, "isotope": "87Rb", "quadrupole_coupling_size_MHz": 8.48, "highest_NQR_line_MHz": 4.24}, "Na": {"Vzz_1e21_V_per_m2": 1.02, "asymmetry": 0.0, "Vzz_axis": "along c (towards a neighbouring Se)", "isotope": "23Na", "quadrupole_coupling_size_MHz": 2.57, "highest_NQR_line_MHz": 1.29}, "Cd": {"Vzz_1e21_V_per_m2": -5.92, "asymmetry": 0.0}, "Se1": {"Vzz_1e21_V_per_m2": -17.1, "asymmetry": 0.0}, "Se2": {"Vzz_1e21_V_per_m2": 22.8, "asymmetry": 0.0}}}, "structure": {"cell": {"a": 4.588, "c": 8.047}, "sites": [["Rb", "1a", 0, 0, 0], ["Na", "1b", "1/3", "2/3", 0.3537], ["Cd", "1c", "2/3", "1/3", 0.5979], ["Se", "1b", "1/3", "2/3", 0.7147], ["Se", "1c", "2/3", "1/3", 0.2703]], "relaxed_in": "r²SCAN+rVV10", "starting_structure": "a calculated one, made by putting other elements into a structure from the Materials Project or the Crystallography Open Database and relaxing it with the learned potential PET-OMat"}, "ground_state": {"method": "r²SCAN+rVV10", "program": "dft", "energy_above_hull_meV_per_atom": 36, "magnetic_order": "none"}, "notes_on_the_results": {"notes": ["The remaining notes are on the crystal's structure and ground state.", "The crystal lies 36 meV per atom above another structure of this formula, one from our own calculations in space group C2/m."]}, "run_times": {"this_property": ["r²SCAN+rVV10 single point with electric field gradients (5 atoms, 320 k-points): 17 s on 4 vCPUs (Intel Xeon)."]}}